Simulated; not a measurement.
{"material": "amorphous Be₀.₆Nd₀.₄O₁.₂ on InP", "family": "amorphous insulators on silicon, germanium and other cubic channels", "design": {"channel": "InP", "host": "Be", "guest": "Nd", "share": 0.4, "nitrogen": 0}, "what": "one periodic stack of amorphous Be₀.₆Nd₀.₄O₁.₂ and InP(001), with two interfaces", "formula": "Be45In48Nd30O102P40", "method": "A stack is periodic, with two abrupt interfaces on InP(001), and has no native oxide, interlayer, hydrogen or fixed charge. Both of the channel's faces end in In. The insulator has just enough extra anions to take the electrons of the faces' cut bonds. The insulator was melted and quenched between the faces by the learned potential PET-MAD, with every mass set to 25 u, under restraints that keep the channel whole, its back bonds free of anions, the anions apart and the film unpolarised. Then r²SCAN relaxed it for up to about eight steps at one k-point, with the channel's inner planes held, and lined up the two sides by the potentials at their atoms. The insulator's edges are medians over 6 cells of the glass alone, which PET-MAD quenched and r²SCAN relaxed. They are from PBE0 with 1/ε∞ of exact exchange, in one snapshot of PET-MAD's zero-point and 300 K vibrations. The channel's edges are HSE06's at r²SCAN's lattice, with the valence edge raised as spin–orbit coupling raises r²SCAN's. The code is our DFT code, but for the channel's lattice and spin–orbit shift and the glass's ε∞, which are VASP's.", "check_against_measurements": {"summary": "This method failed its check, against internal photoemission from one group on 12 channels and photoemission from seven groups on silicon. Between channels, a change in the insulator's conduction edge over the channel's valence edge was 0.68 eV off (root mean square), where 0.5 was allowed and predicting no change gives 0.70. A change of insulator was 0.69 eV off for electrons, against 0.64, and 0.87 for holes, against 0.92. Without silica, both were about twice as far off as predicting no change. Against internal photoemission, the conduction edges of insulators other than silica lay 0.5 eV too low on silicon, on average, and 0.5 eV too high on germanium. Barriers for holes were 0.7 eV too high on average, and Al₂O₃'s and HfO₂'s on silicon 0.9 to 2.3 eV too high. Nine of the alloy channels weren't compared, SiGe among them. The channel's gap, which the barrier for electrons subtracts, is unchecked, as are the density, the permittivity and the bonds.", "properties": {}}, "known_limit": "Where our DFT code holds a lanthanide's 4f shell in the core, it uses pslibrary's PAW files with an added f projector. That projector was set by agreement with VASP, so a repeat in VASP isn't wholly independent.", "caveats": ["The potential feels no long-range field, and it sets where the ions near the interface end up, and so the interface's dipole. Melting eight pairs again in r²SCAN moved their mean barriers by up to 0.7 eV, and the standard errors leave that out.", "A stack has a gap if r²SCAN gives it over 0.3 eV at its one k-point. The others are averaged in, and the mean is unsound if they are the majority.", "The learned potential treated Nd as La. DFT has Nd with its 4f shell in the core, so the edges leave out any 4f levels.", "By our own rule, a cell is partly crystallised if its cations' strongest Bragg peak is over half a perfect crystal's. Glassy ones have 0.15 to 0.4 of it, and some lie between.", "The hybrid's gaps of these glasses can miss those of real films by about 2 eV either way. Silica's is 9.9 eV against a measured 8.9 (Afanas'ev and Stesmans, 2000)."], "this_stack": {"electron_barrier_ev": 3.143, "hole_barrier_ev": 1.542, "r2scan_gap_at_one_k_point_ev": 1.655}, "mean_of_all_stacks": {"electron_barrier_ev": 2.689, "hole_barrier_ev": 1.997, "percent_with_a_gap": 100.0}, "partly_crystallised": false, "strongest_bragg_peak_of_the_cations": 0.127, "mean_atom_of_the_channel_faces": {"bonds_to_insulator_anions": 2.188, "bonds_to_insulator_cations": 0.375, "bonds_along_the_face": 0.0, "share_with_under_four_bonds": 0.0}, "largest_force_left_ev_angstrom": 0.345, "quench_ps": 13.8, "structure_from_learned_potential": {"lattice_angstrom": [[11.81, 0.0, 0.0], [0.0, 11.81, 0.0], [0.0, 0.0, 33.031]], "sites_fractional": [["In", 0.9769, 0.9542, 0.4463], ["In", 0.265, 0.2329, 0.4526], ["In", 0.0233, 0.4871, 0.4239], ["In", 0.2362, 0.7212, 0.4522], ["In", 0.5251, 0.9909, 0.4599], ["In", 0.7866, 0.2857, 0.4465], ["In", 0.5403, 0.5343, 0.4491], ["In", 0.7688, 0.7492, 0.4361], ["P", 0.156, 0.3493, 0.3969], ["P", 0.3902, 0.1112, 0.4083], ["P", 0.1295, 0.8635, 0.4032], ["P", 0.3828, 0.627, 0.4059], ["P", 0.6288, 0.3787, 0.4047], ["P", 0.8807, 0.1212, 0.407], ["P", 0.6349, 0.8855, 0.4024], ["P", 0.8866, 0.6229, 0.3929], ["In", 0.0013, 0.2434, 0.3575], ["In", 0.2534, 0.0012, 0.36], ["In", 0.0081, 0.7575, 0.3537], ["In", 0.2617, 0.5048, 0.3573], ["In", 0.4989, 0.2488, 0.3602], ["In", 0.7555, 0.0084, 0.3573], ["In", 0.5026, 0.7567, 0.3592], ["In", 0.7462, 0.4972, 0.3556], ["P", 0.125, 0.125, 0.3128], ["P", 0.375, 0.375, 0.3128], ["P", 0.125, 0.625, 0.3128], ["P", 0.375, 0.875, 0.3128], ["P", 0.625, 0.125, 0.3128], ["P", 0.875, 0.375, 0.3128], ["P", 0.625, 0.625, 0.3128], ["P", 0.875, 0.875, 0.3128], ["In", 0.0, 0.0, 0.2681], ["In", 0.25, 0.25, 0.2681], ["In", 0.0, 0.5, 0.2681], ["In", 0.25, 0.75, 0.2681], ["In", 0.5, 0.0, 0.2681], ["In", 0.75, 0.25, 0.2681], ["In", 0.5, 0.5, 0.2681], ["In", 0.75, 0.75, 0.2681], ["P", 0.125, 0.375, 0.2235], ["P", 0.375, 0.125, 0.2235], ["P", 0.125, 0.875, 0.2235], ["P", 0.375, 0.625, 0.2235], ["P", 0.625, 0.375, 0.2235], ["P", 0.875, 0.125, 0.2235], ["P", 0.625, 0.875, 0.2235], ["P", 0.875, 0.625, 0.2235], ["In", 0.0, 0.25, 0.1788], ["In", 0.25, 0.0, 0.1788], ["In", 0.0, 0.75, 0.1788], ["In", 0.25, 0.5, 0.1788], ["In", 0.5, 0.25, 0.1788], ["In", 0.75, 0.0, 0.1788], ["In", 0.5, 0.75, 0.1788], ["In", 0.75, 0.5, 0.1788], ["P", 0.125, 0.125, 0.1341], ["P", 0.375, 0.375, 0.1341], ["P", 0.125, 0.625, 0.1341], ["P", 0.375, 0.875, 0.1341], ["P", 0.625, 0.125, 0.1341], ["P", 0.875, 0.375, 0.1341], ["P", 0.625, 0.625, 0.1341], ["P", 0.875, 0.875, 0.1341], ["In", 0.0007, 0.0002, 0.0911], ["In", 0.2501, 0.2504, 0.0892], ["In", 0.0019, 0.5012, 0.0883], ["In", 0.2533, 0.746, 0.0885], ["In", 0.4974, 0.9988, 0.0904], ["In", 0.7521, 0.2497, 0.091], ["In", 0.5076, 0.4963, 0.0888], ["In", 0.7506, 0.7465, 0.0898], ["P", 0.1308, 0.3788, 0.0416], ["P", 0.375, 0.122, 0.0435], ["P", 0.1219, 0.8764, 0.046], ["P", 0.3865, 0.625, 0.0449], ["P", 0.6395, 0.3709, 0.0432], ["P", 0.8793, 0.1294, 0.047], ["P", 0.6185, 0.8689, 0.0475], ["P", 0.8722, 0.6207, 0.0421], ["In", 0.9981, 0.2522, 0.0004], ["In", 0.2235, 0.0212, 0.0029], ["In", 0.9821, 0.7659, 0.0024], ["In", 0.301, 0.4653, 0.0041], ["In", 0.5211, 0.2338, 0.0027], ["In", 0.7484, 0.9978, 0.0099], ["In", 0.5235, 0.7354, 0.9968], ["In", 0.762, 0.4899, 0.9929], ["Be", 0.6847, 0.0496, 0.6691], ["O", 0.7804, 0.5735, 0.9325], ["O", 0.1226, 0.5833, 0.467], ["O", 0.0485, 0.5956, 0.7296], ["Be", 0.3792, 0.182, 0.7749], ["Be", 0.7568, 0.3268, 0.7909], ["O", 0.6348, 0.1074, 0.977], ["Be", 0.6642, 0.6493, 0.9433], ["Be", 0.5784, 0.4701, 0.7734], ["O", 0.3311, 0.3019, 0.7786], ["O", 0.1271, 0.0032, 0.7577], ["O", 0.2879, 0.0903, 0.7038], ["Be", 0.6924, 0.7035, 0.7533], ["O", 0.8519, 0.4933, 0.6985], ["Be", 0.3026, 0.8154, 0.6779], ["O", 0.972, 0.0562, 0.5996], ["Be", 0.7842, 0.8493, 0.9415], ["O", 0.8091, 0.6794, 0.7859], ["O", 0.8679, 0.9732, 0.7643], ["Be", 0.6639, 0.0837, 0.932], ["O", 0.8999, 0.1054, 0.896], ["O", 0.9654, 0.2896, 0.8543], ["O", 0.6503, 0.751, 0.5931], ["O", 0.0819, 0.4338, 0.8034], ["Be", 0.697, 0.6446, 0.8144], ["Be", 0.9903, 0.7323, 0.5774], ["O", 0.7141, 0.3078, 0.8335], ["Be", 0.811, 0.0117, 0.8834], ["O", 0.1098, 0.139, 0.972], ["Nd", 0.0273, 0.6197, 0.6587], ["Nd", 0.5827, 0.753, 0.5217], ["O", 0.5064, 0.5147, 0.5092], ["Be", 0.4089, 0.3202, 0.7369], ["O", 0.7629, 0.9787, 0.642], ["Nd", 0.3094, 0.0898, 0.5587], ["Nd", 0.5673, 0.5506, 0.6086], ["O", 0.371, 0.8596, 0.8395], ["O", 0.8724, 0.407, 0.566], ["Nd", 0.029, 0.8418, 0.7351], ["Be", 0.3239, 0.606, 0.6567], ["Be", 0.057, 0.3836, 0.8457], ["Nd", 0.5171, 0.3178, 0.5336], ["O", 0.4333, 0.5388, 0.6634], ["Nd", 0.2535, 0.7518, 0.9181], ["O", 0.3067, 0.5624, 0.7792], ["O", 0.4464, 0.8362, 0.4755], ["Nd", 0.6483, 0.2809, 0.7043], ["O", 0.0857, 0.7042, 0.9578], ["O", 0.9722, 0.991, 0.6831], ["O", 0.2001, 0.2612, 0.5712], ["O", 0.1217, 0.1039, 0.8761], ["Nd", 0.0342, 0.9706, 0.9272], ["Be", 0.8198, 0.2223, 0.5293], ["Be", 0.9338, 0.238, 0.8128], ["Be", 0.1218, 0.8916, 0.5236], ["O", 0.6631, 0.8463, 0.7597], ["O", 0.7083, 0.6622, 0.708], ["Be", 0.4046, 0.5518, 0.5403], ["Be", 0.9226, 0.8064, 0.5219], ["Be", 0.1911, 0.0932, 0.7353], ["Nd", 0.7996, 0.0139, 0.5736], ["O", 0.2339, 0.962, 0.9441], ["O", 0.4169, 0.0633, 0.8753], ["O", 0.2858, 0.5908, 0.5202], ["Be", 0.689, 0.5482, 0.8897], ["O", 0.5621, 0.9712, 0.8167], ["O", 0.3267, 0.3142, 0.5033], ["Be", 0.6468, 0.4337, 0.8428], ["O", 0.4076, 0.345, 0.9739], ["O", 0.6977, 0.4049, 0.7618], ["O", 0.4899, 0.1983, 0.7467], ["Nd", 0.203, 0.4592, 0.7356], ["O", 0.1798, 0.8327, 0.6891], ["Nd", 0.5319, 0.216, 0.8475], ["O", 0.72, 0.2598, 0.5025], ["O", 0.8594, 0.7808, 0.9108], ["Be", 0.9975, 0.1467, 0.8634], ["O", 0.6048, 0.6136, 0.7769], ["Be", 0.4311, 0.9851, 0.8336], ["O", 0.9758, 0.5933, 0.5833], ["Be", 0.7797, 0.7396, 0.6814], ["O", 0.8442, 0.2695, 0.6842], ["Be", 0.3623, 0.864, 0.5085], ["Nd", 0.0131, 0.2408, 0.5985], ["O", 0.4472, 0.6698, 0.5658], ["O", 0.2131, 0.5383, 0.6614], ["O", 0.0731, 0.7678, 0.6129], ["O", 0.5902, 0.1324, 0.6559], ["O", 0.389, 0.3091, 0.8818], ["O", 0.5298, 0.4382, 0.8192], ["Nd", 0.5653, 0.8368, 0.8947], ["Be", 0.9261, 0.4814, 0.5982], ["O", 0.8286, 0.7032, 0.6405], ["O", 0.156, 0.1825, 0.4997], ["O", 0.1602, 0.2229, 0.6494], ["O", 0.7257, 0.9703, 0.9181], ["Nd", 0.9512, 0.1453, 0.7275], ["Be", 0.0437, 0.118, 0.5077], ["O", 0.9023, 0.4127, 0.4622], ["O", 0.6375, 0.4202, 0.8946], ["O", 0.6481, 0.3959, 0.582], ["Be", 0.5566, 0.0226, 0.5382], ["O", 0.9666, 0.5978, 0.8879], ["O", 0.8612, 0.7951, 0.5652], ["Nd", 0.932, 0.761, 0.8431], ["O", 0.6538, 0.1736, 0.8999], ["Nd", 0.2802, 0.161, 0.9108], ["Nd", 0.3073, 0.3509, 0.625], ["Be", 0.7309, 0.5401, 0.6945], ["Be", 0.7607, 0.3403, 0.5771], ["O", 0.7297, 0.5439, 0.8442], ["O", 0.9347, 0.1721, 0.5219], ["O", 0.4297, 0.7781, 0.9456], ["Be", 0.8728, 0.652, 0.9137], ["O", 0.7851, 0.2117, 0.5759], ["O", 0.3694, 0.0673, 0.7965], ["O", 0.4112, 0.4555, 0.5763], ["O", 0.8242, 0.8465, 0.7023], ["O", 0.6405, 0.9479, 0.5145], ["Be", 0.7641, 0.9246, 0.738], ["O", 0.406, 0.8894, 0.5518], ["Be", 0.8853, 0.3884, 0.6733], ["O", 0.1236, 0.4216, 0.52], ["Be", 0.1991, 0.3059, 0.5256], ["Be", 0.513, 0.4908, 0.6947], ["O", 0.8706, 0.8975, 0.9778], ["O", 0.8751, 0.8299, 0.4786], ["Nd", 0.488, 0.8693, 0.6164], ["O", 0.3219, 0.318, 0.6981], ["O", 0.9622, 0.1122, 0.8164], ["Be", 0.1949, 0.5177, 0.5016], ["Nd", 0.2899, 0.4289, 0.8332], ["Nd", 0.0721, 0.5053, 0.934], ["O", 0.8342, 0.9451, 0.8445], ["O", 0.8992, 0.3698, 0.9657], ["O", 0.3363, 0.7327, 0.6426], ["Nd", 0.906, 0.512, 0.7673], ["O", 0.178, 0.9356, 0.5644], ["O", 0.5944, 0.6377, 0.9017], ["Nd", 0.1862, 0.9548, 0.8236], ["Nd", 0.4354, 0.6733, 0.8118], ["Be", 0.8832, 0.0093, 0.8079], ["O", 0.5759, 0.0364, 0.5844], ["O", 0.072, 0.8113, 0.8004], ["Be", 0.7797, 0.749, 0.6007], ["Nd", 0.801, 0.3005, 0.8994], ["O", 0.4065, 0.9008, 0.6892], ["O", 0.6697, 0.6444, 0.4704], ["O", 0.3279, 0.0035, 0.627], ["Nd", 0.1151, 0.9589, 0.6323], ["O", 0.6368, 0.7619, 0.8338], ["O", 0.4935, 0.427, 0.7344], ["O", 0.3531, 0.5996, 0.8698], ["O", 0.2367, 0.8347, 0.5007], ["Nd", 0.4582, 0.4891, 0.9192], ["O", 0.6734, 0.7802, 0.9551], ["O", 0.6011, 0.5777, 0.9785], ["O", 0.446, 0.217, 0.5951], ["O", 0.14, 0.3992, 0.8815], ["O", 0.1341, 0.2128, 0.7298], ["Be", 0.6393, 0.8672, 0.806], ["Be", 0.5386, 0.1383, 0.6125], ["Be", 0.2243, 0.2172, 0.6919], ["O", 0.1055, 0.8524, 0.8808], ["Nd", 0.2461, 0.734, 0.5699], ["Nd", 0.5115, 0.9974, 0.7435], ["O", 0.964, 0.4238, 0.6374], ["O", 0.0456, 0.9856, 0.502], ["O", 0.6974, 0.0398, 0.7162], ["O", 0.0439, 0.7647, 0.5322], ["Be", 0.34, 0.0103, 0.6731], ["O", 0.6344, 0.4679, 0.6756], ["Be", 0.8569, 0.941, 0.6717], ["O", 0.4753, 0.0956, 0.5114], ["O", 0.8764, 0.2917, 0.777], ["O", 0.2661, 0.5395, 0.9483], ["Nd", 0.9578, 0.5221, 0.516]]}, "structure_after_r2scan": {"lattice_angstrom": [[11.81, 0.0, 0.0], [0.0, 11.81, 0.0], [0.0, 0.0, 33.031]], "sites_fractional": [["In", 0.9689, 0.9539, 0.4468], ["In", 0.2529, 0.2338, 0.4546], ["In", 0.0096, 0.4901, 0.4238], ["In", 0.2338, 0.7193, 0.4574], ["In", 0.5056, 0.9959, 0.4637], ["In", 0.7828, 0.2836, 0.451], ["In", 0.5344, 0.5359, 0.4515], ["In", 0.7552, 0.7529, 0.4375], ["P", 0.1459, 0.3522, 0.3981], ["P", 0.3823, 0.1149, 0.4096], ["P", 0.1275, 0.8628, 0.4058], ["P", 0.3763, 0.627, 0.4073], ["P", 0.6251, 0.3794, 0.4066], ["P", 0.8743, 0.1222, 0.4076], ["P", 0.6219, 0.8901, 0.4042], ["P", 0.8764, 0.6298, 0.3931], ["In", 0.9977, 0.2407, 0.3581], ["In", 0.2502, 0.9987, 0.3614], ["In", 0.0082, 0.7581, 0.3551], ["In", 0.2588, 0.5025, 0.3585], ["In", 0.4979, 0.2495, 0.3614], ["In", 0.7508, 0.005, 0.3584], ["In", 0.4985, 0.7544, 0.3605], ["In", 0.7426, 0.4952, 0.3568], ["P", 0.125, 0.125, 0.3128], ["P", 0.375, 0.375, 0.3128], ["P", 0.125, 0.625, 0.3128], ["P", 0.375, 0.875, 0.3128], ["P", 0.625, 0.125, 0.3128], ["P", 0.875, 0.375, 0.3128], ["P", 0.625, 0.625, 0.3128], ["P", 0.875, 0.875, 0.3128], ["In", 0.0, 0.0, 0.2681], ["In", 0.25, 0.25, 0.2681], ["In", 0.0, 0.5, 0.2681], ["In", 0.25, 0.75, 0.2681], ["In", 0.5, 0.0, 0.2681], ["In", 0.75, 0.25, 0.2681], ["In", 0.5, 0.5, 0.2681], ["In", 0.75, 0.75, 0.2681], ["P", 0.125, 0.375, 0.2235], ["P", 0.375, 0.125, 0.2235], ["P", 0.125, 0.875, 0.2235], ["P", 0.375, 0.625, 0.2235], ["P", 0.625, 0.375, 0.2235], ["P", 0.875, 0.125, 0.2235], ["P", 0.625, 0.875, 0.2235], ["P", 0.875, 0.625, 0.2235], ["In", 0.0, 0.25, 0.1788], ["In", 0.25, 0.0, 0.1788], ["In", 0.0, 0.75, 0.1788], ["In", 0.25, 0.5, 0.1788], ["In", 0.5, 0.25, 0.1788], ["In", 0.75, 0.0, 0.1788], ["In", 0.5, 0.75, 0.1788], ["In", 0.75, 0.5, 0.1788], ["P", 0.125, 0.125, 0.1341], ["P", 0.375, 0.375, 0.1341], ["P", 0.125, 0.625, 0.1341], ["P", 0.375, 0.875, 0.1341], ["P", 0.625, 0.125, 0.1341], ["P", 0.875, 0.375, 0.1341], ["P", 0.625, 0.625, 0.1341], ["P", 0.875, 0.875, 0.1341], ["In", 0.9988, 0.0022, 0.0902], ["In", 0.2497, 0.2491, 0.0882], ["In", 0.0011, 0.5005, 0.0877], ["In", 0.2487, 0.7496, 0.0887], ["In", 0.4962, 0.0003, 0.0896], ["In", 0.7531, 0.2496, 0.0896], ["In", 0.503, 0.4998, 0.0882], ["In", 0.7478, 0.7495, 0.0896], ["P", 0.1266, 0.3744, 0.0409], ["P", 0.3699, 0.1187, 0.0412], ["P", 0.117, 0.8768, 0.0448], ["P", 0.3785, 0.6279, 0.0447], ["P", 0.6331, 0.3703, 0.0426], ["P", 0.8808, 0.131, 0.0437], ["P", 0.6164, 0.8708, 0.0463], ["P", 0.8689, 0.6241, 0.0421], ["In", 0.002, 0.249, 0.9948], ["In", 0.2189, 0.0172, 0.9987], ["In", 0.9767, 0.7683, 0.9999], ["In", 0.2892, 0.4712, 0.0029], ["In", 0.5114, 0.2371, 0.0006], ["In", 0.7458, 0.9997, 0.0078], ["In", 0.508, 0.7442, 0.9958], ["In", 0.7374, 0.5099, 0.9959], ["Be", 0.6548, 0.0663, 0.6699], ["O", 0.7659, 0.5733, 0.9336], ["O", 0.1034, 0.5885, 0.4662], ["O", 0.0208, 0.5728, 0.7255], ["Be", 0.3571, 0.1903, 0.7722], ["Be", 0.735, 0.3401, 0.7906], ["O", 0.628, 0.1079, 0.9767], ["Be", 0.6502, 0.6528, 0.9428], ["Be", 0.5507, 0.477, 0.7732], ["O", 0.3068, 0.3087, 0.7769], ["O", 0.0905, 0.0273, 0.7596], ["O", 0.2454, 0.1077, 0.7021], ["Be", 0.6603, 0.7152, 0.7535], ["O", 0.8141, 0.5059, 0.694], ["Be", 0.2736, 0.8338, 0.6782], ["O", 0.9458, 0.063, 0.5963], ["Be", 0.7738, 0.8479, 0.9395], ["O", 0.78, 0.6886, 0.7862], ["O", 0.8379, 0.9868, 0.7642], ["Be", 0.6525, 0.0837, 0.9316], ["O", 0.8786, 0.1101, 0.8961], ["O", 0.9487, 0.2968, 0.8566], ["O", 0.6178, 0.7539, 0.5937], ["O", 0.0893, 0.4202, 0.8078], ["Be", 0.6676, 0.6527, 0.8146], ["Be", 0.9551, 0.74, 0.5795], ["O", 0.6967, 0.3115, 0.833], ["Be", 0.7958, 0.0128, 0.8829], ["O", 0.1172, 0.1404, 0.9648], ["Nd", 0.9945, 0.6137, 0.6561], ["Nd", 0.5546, 0.756, 0.5229], ["O", 0.4864, 0.5302, 0.5113], ["Be", 0.378, 0.3315, 0.7341], ["O", 0.7332, 0.9926, 0.6434], ["Nd", 0.28, 0.1023, 0.5609], ["Nd", 0.5323, 0.5566, 0.6066], ["O", 0.3461, 0.8697, 0.8309], ["O", 0.8488, 0.4124, 0.5602], ["Nd", 0.0012, 0.8701, 0.734], ["Be", 0.2907, 0.6201, 0.6502], ["Be", 0.0573, 0.3687, 0.8483], ["Nd", 0.4865, 0.3249, 0.5358], ["O", 0.3959, 0.5507, 0.6613], ["Nd", 0.2322, 0.7463, 0.9193], ["O", 0.2843, 0.5655, 0.7802], ["O", 0.4192, 0.8385, 0.4774], ["Nd", 0.6144, 0.2979, 0.7037], ["O", 0.0684, 0.6896, 0.9559], ["O", 0.9429, 0.0143, 0.6833], ["O", 0.1699, 0.2711, 0.5713], ["O", 0.0944, 0.0998, 0.8706], ["Nd", 0.0232, 0.9722, 0.9224], ["Be", 0.7973, 0.226, 0.5287], ["Be", 0.9075, 0.259, 0.8143], ["Be", 0.1028, 0.898, 0.5259], ["O", 0.6325, 0.8569, 0.7596], ["O", 0.6788, 0.6765, 0.708], ["Be", 0.3771, 0.564, 0.54], ["Be", 0.8977, 0.8164, 0.5234], ["Be", 0.1554, 0.1149, 0.736], ["Nd", 0.7608, 0.023, 0.5766], ["O", 0.2053, 0.9339, 0.9449], ["O", 0.3767, 0.0791, 0.87], ["O", 0.2613, 0.6006, 0.5178], ["Be", 0.6701, 0.5493, 0.8887], ["O", 0.5388, 0.9891, 0.8165], ["O", 0.3036, 0.3263, 0.5042], ["Be", 0.6255, 0.4345, 0.8426], ["O", 0.4022, 0.3561, 0.9736], ["O", 0.672, 0.4145, 0.761], ["O", 0.4621, 0.2075, 0.7421], ["Nd", 0.1643, 0.4461, 0.7441], ["O", 0.1516, 0.8524, 0.6902], ["Nd", 0.5155, 0.2187, 0.8505], ["O", 0.6949, 0.2718, 0.5045], ["O", 0.8433, 0.7758, 0.9085], ["Be", 0.9698, 0.151, 0.8617], ["O", 0.5744, 0.6214, 0.7771], ["Be", 0.4037, 0.9978, 0.83], ["O", 0.937, 0.6012, 0.5833], ["Be", 0.7548, 0.7533, 0.6822], ["O", 0.8107, 0.2795, 0.6883], ["Be", 0.3385, 0.872, 0.5115], ["Nd", 0.9847, 0.2485, 0.5984], ["O", 0.4111, 0.6852, 0.5667], ["O", 0.1814, 0.5575, 0.6387], ["O", 0.0374, 0.7744, 0.6154], ["O", 0.5638, 0.1525, 0.6566], ["O", 0.3809, 0.3226, 0.8831], ["O", 0.5079, 0.4337, 0.8186], ["Nd", 0.5529, 0.835, 0.8963], ["Be", 0.89, 0.4852, 0.595], ["O", 0.7998, 0.714, 0.6412], ["O", 0.1398, 0.1851, 0.501], ["O", 0.1228, 0.2427, 0.6484], ["O", 0.7082, 0.9687, 0.9161], ["Nd", 0.9176, 0.1592, 0.7319], ["Be", 0.0225, 0.1242, 0.5064], ["O", 0.884, 0.4245, 0.4618], ["O", 0.6213, 0.4225, 0.8944], ["O", 0.6237, 0.4057, 0.5805], ["Be", 0.5077, 0.0138, 0.5429], ["O", 0.9517, 0.592, 0.8856], ["O", 0.8296, 0.8084, 0.5659], ["Nd", 0.9194, 0.7616, 0.8425], ["O", 0.6371, 0.1753, 0.9006], ["Nd", 0.2454, 0.1899, 0.9037], ["Nd", 0.2704, 0.3678, 0.6242], ["Be", 0.6952, 0.557, 0.6903], ["Be", 0.7346, 0.348, 0.5715], ["O", 0.7033, 0.5494, 0.8428], ["O", 0.9081, 0.1818, 0.5129], ["O", 0.4145, 0.7823, 0.944], ["Be", 0.8605, 0.6474, 0.9125], ["O", 0.7674, 0.2186, 0.5752], ["O", 0.3436, 0.0727, 0.791], ["O", 0.3824, 0.4656, 0.5752], ["O", 0.8015, 0.8598, 0.703], ["O", 0.6076, 0.9511, 0.5182], ["Be", 0.7347, 0.9364, 0.7383], ["O", 0.3948, 0.9152, 0.5512], ["Be", 0.8487, 0.3947, 0.6722], ["O", 0.1011, 0.4281, 0.5193], ["Be", 0.1751, 0.3134, 0.5257], ["Be", 0.4772, 0.5029, 0.6926], ["O", 0.8658, 0.9004, 0.9732], ["O", 0.8595, 0.8379, 0.479], ["Nd", 0.4523, 0.8739, 0.6163], ["O", 0.2854, 0.3351, 0.6967], ["O", 0.9212, 0.1308, 0.815], ["Be", 0.1732, 0.5216, 0.5], ["Nd", 0.2864, 0.4345, 0.8329], ["Nd", 0.0576, 0.4959, 0.9307], ["O", 0.8299, 0.944, 0.8453], ["O", 0.9195, 0.3599, 0.9551], ["O", 0.3039, 0.752, 0.6419], ["Nd", 0.8608, 0.5246, 0.7611], ["O", 0.1575, 0.9342, 0.5674], ["O", 0.5807, 0.6409, 0.9021], ["Nd", 0.1655, 0.9568, 0.8221], ["Nd", 0.4051, 0.6853, 0.8111], ["Be", 0.8592, 0.0169, 0.808], ["O", 0.5437, 0.0426, 0.5885], ["O", 0.0474, 0.8192, 0.7968], ["Be", 0.7486, 0.7571, 0.6013], ["Nd", 0.7855, 0.3025, 0.8995], ["O", 0.3784, 0.9194, 0.6895], ["O", 0.6546, 0.6544, 0.4737], ["O", 0.2917, 0.016, 0.6275], ["Nd", 0.0833, 0.9645, 0.6318], ["O", 0.6038, 0.7713, 0.8331], ["O", 0.467, 0.4347, 0.7322], ["O", 0.3396, 0.605, 0.8696], ["O", 0.2148, 0.8357, 0.5054], ["Nd", 0.444, 0.4945, 0.9192], ["O", 0.662, 0.7828, 0.9546], ["O", 0.5825, 0.585, 0.9781], ["O", 0.4134, 0.2279, 0.5957], ["O", 0.1441, 0.3704, 0.8839], ["O", 0.0981, 0.2356, 0.7298], ["Be", 0.6058, 0.8781, 0.8058], ["Be", 0.506, 0.1486, 0.6143], ["Be", 0.1869, 0.234, 0.6904], ["O", 0.0894, 0.8458, 0.878], ["Nd", 0.2046, 0.7323, 0.5728], ["Nd", 0.4865, 0.0088, 0.7431], ["O", 0.9228, 0.4258, 0.6346], ["O", 0.0297, 0.9912, 0.5033], ["O", 0.6678, 0.0499, 0.7166], ["O", 0.0159, 0.7671, 0.5348], ["Be", 0.3058, 0.0274, 0.6735], ["O", 0.5984, 0.4839, 0.6726], ["Be", 0.8289, 0.9591, 0.673], ["O", 0.4433, 0.1059, 0.5143], ["O", 0.8604, 0.3214, 0.7781], ["O", 0.2519, 0.5402, 0.9467], ["Nd", 0.9418, 0.5327, 0.5151]]}, "definitions": "The barrier for holes is the channel's valence edge less the insulator's, and that for electrons is the insulator's conduction edge less the channel's. By our own rule, the glass's valence edge passes over one filled level for every 20 anions, which in oxides usually puts it 0.2 to 0.7 eV under the highest, and with nitrogen can put it further. Its conduction edge passes over up to as many empty levels that are spread over fewer than ten atoms.", "run_times": ["r²SCAN and HSE06 on the channel's crystal in our DFT code (8 atoms): 28 s on 16 vCPUs (AMD EPYC).", "melt, quench and vibrations of the glass with PET-MAD, 6 runs (121 atoms): 1,303 to 3,117 s each on 4 vCPUs (AMD EPYC, Intel Xeon).", "r²SCAN relaxation of the glass in our DFT code, 6 runs (121 atoms): 171 to 820 s each on 16 vCPUs (AMD EPYC, Intel Xeon).", "levels of the glass in our DFT code, once with HSE06 and twice with dielectric-dependent PBE0, 6 runs (121 atoms): 179 to 429 s each on 16 vCPUs (AMD EPYC, Intel Xeon).", "melt and quench of the insulator on the channel with PET-MAD, 10 runs (265 atoms): 615 to 1,478 s each on 16 vCPUs (AMD EPYC, Intel Xeon).", "r²SCAN relaxation of the stack in our DFT code, 10 runs (265 atoms): 274 to 364 s each on 16 vCPUs (AMD EPYC, Intel Xeon)."]}